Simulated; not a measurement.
{"formula": "Hf3TiSi4", "space_group": "Pm", "property": "surface energy and work function", "of": {"face": "(0 1 2)", "terminations": ["Si, with Si at 0.09 Å and HfTi at 0.20 Å beneath it as cut", "2 Si, with 2 Hf at 0.16 Å beneath it as cut"]}, "method": {"name": "r²SCAN on a slab", "program": "dft", "known_error": "In our r²SCAN tests, work functions were 0.2 eV too low on average and up to 0.7 (37 faces of 16 crystals), and five elements' mean surface energies within 21% of measurement; compounds' are untested."}, "notes": ["The surface stress is rough: in our test on one face of a metal, it went from 0.8 to 1.9 N/m with the mesh and the thickness.", "The cut breaks 17.2 Hf–Si (2.66 to 2.91 Å), 9.6 Hf–Hf (3.30 to 3.64 Å), 7.6 Hf–Ti (3.30 to 3.62 Å), 5.7 Ti–Si (2.63 to 2.81 Å) and 3.8 Si–Si (2.43 to 2.45 Å) bonds per nm², for the two new faces together.", "The slab's two sides differ, so its energy and stress are their means, and any pair of numbers is in the order of the terminations.", "The slab is bare and stoichiometric. A learned potential (PET-OMat) chose its cut and starting positions, from which r²SCAN relaxed it, with its middle held. A reconstruction may have been missed, and no other thickness was tried.", "The values leave out spin–orbit coupling."], "structure": {"cell": {"a": 5.18, "b": 3.734, "c": 6.791, "beta": 90.43}, "sites": [["Hf", "1a", 0, 0, 0], ["Hf", "1a", 0.2456, 0, 0.4992], ["Hf", "1b", 0.499, 0.5, 0.8507], ["Ti", "1b", 0.7484, 0.5, 0.3504], ["Si", "1a", 0.5194, 0, 0.1404], ["Si", "1a", 0.7334, 0, 0.6218], ["Si", "1b", 0.0082, 0.5, 0.7144], ["Si", "1b", 0.2336, 0.5, 0.2207]], "relaxed_in": "r²SCAN", "starting_structure": "a calculated one from the Open Quantum Materials Database", "slab": {"atoms": 40, "thickness_A": 12.6, "surface_cell": {"a": 5.18, "b": 10.09, "gamma": 90.3}}}, "values": {"mean_surface_energy_J_per_m2": 1.58, "work_function_eV": [4.24, 4.19], "mean_tensile_surface_stress_averaged_over_directions_N_per_m": 2.1, "outer_atoms_move_out_from_slab_middle_A": [{"Si": 0.09}, {"Si": 0.14}]}, "ground_state": {"method": "r²SCAN", "program": "dft", "energy_above_hull_meV_per_atom": 15, "magnetic_order": "none"}, "run_times": {"this_property": ["The learned potential PET-OMat, first guess at the structure, which DFT may not use (8 atoms): 6 s on 4 vCPUs (AMD EPYC).", "The learned potential PET-OMat, screening and relaxations of candidate slabs, 3 runs (at most 112 atoms): from 37 s (1 face) to 5.5 min (15 faces) on 16 vCPUs, summing to 7.0 min.", "r²SCAN relaxation in a fixed cell, 5 runs (cell with vacuum): from 21 s (16 atoms, 70 k-points, 6 steps) to 2.0 min (24 atoms, 60 k-points, 5 steps) on 16 vCPUs, summing to 4.9 min.", "r²SCAN single point, 9 runs: from 22 s (8 atoms, 1,650 k-points) to 86 s (40 atoms, 66 k-points, cell with vacuum) on 16 vCPUs, summing to 6.3 min.", "Together these used 4.9 vCPU-hours.", "These runs were for 5 cuts of its faces together."]}}